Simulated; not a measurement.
{"formula": "NbCoNiZn", "space_group": "F-43m", "property": "orbital make-up of the electronic states", "method": {"name": "r²SCAN, with Löwdin's projections of the states", "program": "our DFT code", "known_error": "In our tests on 61 crystals, our DFT code and VASP agreed within 0.05 eV on a centre and 1 point on a share nine times in ten, but another choice of orbitals often changes a share by 10 to 60% of itself, and typically moves a centre by 0.1 eV, or by 0.3 for an early metal's d and 0.7 for a metal's p."}, "notes": ["Our DFT code projects the states on free atoms' orbitals, made orthogonal by Löwdin's method, and our own script averages over energy, so counts and shares are approximate.", "A shell's centre is the mean energy of the middle 80% of its filled states, over all its element's atoms, and its marks are the means around their 10% and 90% points. Its count includes its share of the bonds, so a formally empty shell has one too.", "In our tests against measurement (in arXiv:1505.05245 and arXiv:2007.11150), r²SCAN put the d states of Zn and Cd 1.6 to 3.2 eV too high.", "Energies are from the Fermi level, and states are counted down to −12 eV, or −17 for Nb 4d and Zn 3d. A shell may have gaps between its marks, so its centre is a mean and needn't be a level. Weight in a distant band can pull a mark far out, and the centre too.", "Densities of states are of both spins, and are converged to about 5%, except beside narrow peaks and in dips. Those at the Fermi level are averaged over about 0.1 eV, so beside a steep edge they take in its tail.", "The rest of the states lies in shells that aren't named, such as most elements' outer s, or in no orbital, as between the atoms. Most metals' empty p shells aren't projected on, so their neighbours' counts and shares take in part of that weight.", "The remaining notes are on the crystal's structure and ground state.", "r²SCAN puts the magnetic metals Cr, Fe and Co too low in energy beside many of their compounds, so one that has been made can seem unstable, most of all where that element is among its competing phases.", "r²SCAN can give a metal moments that are too large, or that the real one lacks, and can choose the wrong order."], "caution": "The crystal's structure or ground state is in some doubt; see the notes after the results.", "structure": {"cell": {"a": 5.93}, "sites": [["Nb", "4a", 0, 0, 0], ["Co", "4c", 0.25, 0.25, 0.25], ["Ni", "4d", 0.75, 0.75, 0.75], ["Zn", "4b", 0.5, 0.5, 0.5]], "relaxed_in": "r²SCAN", "starting_structure": "a calculated one from the Alexandria database"}, "values": {"filled_shells": {"Nb 4d": {"electrons_per_atom": 4.7, "centre_eV": -2.86, "lower_mark_eV": -5.6, "upper_mark_eV": -0.7}, "Co 3d": {"electrons_per_atom": 7.8, "centre_eV": -2.43, "lower_mark_eV": -4.2, "upper_mark_eV": -1.0}, "Ni 3d": {"electrons_per_atom": 8.8, "centre_eV": -2.59, "lower_mark_eV": -3.9, "upper_mark_eV": -1.3}, "Zn 3d": {"electrons_per_atom": 9.9, "centre_eV": -7.27, "lower_mark_eV": -7.4, "upper_mark_eV": -6.8}}, "states_at_the_fermi_level_per_eV_per_atom": 0.18, "mean_states_per_eV_per_atom_in_ranges_from_the_fermi_level": {"−1.5 to 0 eV": 0.83, "−0.3 to 0 eV": 0.25, "0 to 0.3 eV": 0.23, "0 to 1.5 eV": 0.61}, "shares_at_the_fermi_level_percent": {"Nb 4d": 51, "Ni 3d": 17, "Co 3d": 13, "Zn 3d": 1, "the rest": 18}, "states_at_the_fermi_level_per_eV_per_atom_of_its_element": {"Nb 4d": 0.37, "Co 3d": 0.096, "Ni 3d": 0.12, "Zn 3d": 0.005}}, "ground_state": {"method": "r²SCAN", "program": "our DFT code", "energy_above_hull_meV_per_atom": 5, "magnetic_order": "ferromagnetic"}, "notes_on_the_results": {"notes": ["Within 1.5 eV of the Fermi level the density of states, per eV and atom and averaged over about 0.1 eV, is highest (1.45) at −1.15 eV. Within 1.5 eV of the Fermi level it is lowest (0.18) at +0.05 eV.", "The remaining notes are on the crystal's structure and ground state.", "The crystal's relaxation moved far from the starting structure.", "The crystal's relaxation began in space group I-4m2 with 4 atoms in the primitive cell, and ended within 0.03 Å of the higher symmetry of space group F-43m."]}, "run_times": {"this_property": ["Our DFT code, r²SCAN single point with density of states (4 atoms, 10×10×10 k-mesh, 19×19×19 k-mesh for the density of states, spin-polarised): 41 s on 4 vCPUs (AMD EPYC)."]}}